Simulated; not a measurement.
{"formula": "RuS2", "space_group": "Pa-3", "property": "the gap in a hybrid made for molecules, with unscreened exchange at long range", "method": {"name": "a long-range corrected hybrid, starting from the crystal as relaxed in r²SCAN", "program": "dft", "settings": {"hybrid": "CAM-B3LYP"}, "run_in": "CAM-B3LYP", "as_run": ["The DFT code calculated the crystal as relaxed in r²SCAN, with no atom moved, in CAM-B3LYP, which has 19% exact exchange at short range and 65% at long range, with parameters fitted to molecules."], "in_general": "CAM-B3LYP (Yanai et al., 2004) and LC-ωPBE (Vydrov and Scuseria, 2006) lack a crystal's screening. Spin–orbit coupling and zero-point motion are left out. Allowing for those, in our tests CAM-B3LYP's gaps were 1 to 3 eV too wide in semiconductors and main-group oxides, and LC-ωPBE's 4 to 5, reaching 5 and 7 with partly filled d shells. CAM-B3LYP was within about 1 eV in alkali halides and alkaline-earth fluorides. The DFT code gives the levels and the moments. Our own scripts find the band edges, taking levels between the k-mesh's points from a like hybrid of shorter range."}, "notes": ["The DFT code calculated the crystal as relaxed in r²SCAN, with no atom moved, in CAM-B3LYP, which has 19% exact exchange at short range and 65% at long range, with parameters fitted to molecules."], "structure": {"cell": {"a": 5.632}, "sites": [["Ru", "4a", 0, 0, 0], ["S", "8c", 0.3878, 0.3878, 0.3878]], "relaxed_in": "r²SCAN", "starting_structure": "a measured one from the Crystallography Open Database"}, "values": {"band_gap_by_CAM-B3LYP_in_eV": 4.67}, "notes_on_the_results": {"notes": ["Band gap (CAM-B3LYP): 4.67 eV, indirect, from a point near k = (0.45, 0, 0) to Γ. The least direct gap is 4.95 eV, at Γ. r²SCAN's own gap is 0.87 eV, and its least direct gap is 1.14 eV. Here k is in the reciprocal axes of the conventional cell."]}, "run_times": {"this_calculation": ["CAM-B3LYP single point (12 atoms, 5×5×5 k-mesh): 18 s on 16 vCPUs (AMD EPYC).", "The DFT code, double-range-separated hybrid single point with band energies (12 atoms, 5×5×5 k-mesh, bands at 5 k-points): 2.0 min on 16 vCPUs (Intel Xeon).", "Together these used 37 vCPU-minutes."]}}